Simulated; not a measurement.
{"material": "amorphous SiO₂/largely crystalline HfO₂ with an oxide layer of 75% Te and 25% La", "family": "dipole layers between amorphous silica and largely crystalline hafnia", "design": {"dopant": "Te", "codopant": "La", "share": 25}, "added_cations_1e14_per_cm2": {"La": 1.81, "Te": 5.44}, "method": "Learned potentials made this structure. NEP89 quenched the two films, and PET-MAD relaxed them, and then, with every mass set to 25 u, melted the middle of the stack at 5000 K, held it at 3200 K for 4.5 ps, cooled it to 1400 K in 9 ps and then to 100 K, and relaxed it. r²SCAN at 500 eV (PAW, Γ point, dipole correction) then relaxed it for up to 12 steps, towards 0.12 eV/Å. Atoms tagged 0 stayed where the potentials put them, and those tagged 2 moved as one body. The undoped stacks' and crystalline oxides' values were calculated beforehand in the DFT code, with the same PAW files. A threshold shift is the vacuum step of a blank, which is the same stack with a layer of HfO₂, less this stack's.", "check_against_measurements": "This method missed its check: for six elements, differences between mean shifts were 0.32 V off, where 0.25 was allowed and predicting no change gives 0.44. That supports a large change's direction, and not its size. The other quantities are unchecked. No measured shift was compared for Te.", "limits": "There is no silicon channel, gate metal or fixed charge, and the layer was put at the interface by hand. The potentials have no explicit long-range electrostatics. PET-MAD's energies favour large dipoles more than r²SCAN's do, so it probably exaggerates differences between layers. The slab's free faces can set its gap. The melt's height is fixed by an assumed volume for each oxide, which the added thickness mostly repeats.", "note": "This is one small glass. Its step scatters from glass to glass by 0.6 to 1.2 V, depending on the layer, so only the mean of many is a prediction. A state's shares are as the DFT code divides it among the atoms, and another division would give other shares.", "zero_of_the_shifts": "The blank only adds HfO₂ to HfO₂, which should shift nothing, yet its vacuum step lies 0.26 ± 0.05 V from that of the stack with no layer, for an unknown cause. So the zero of these shifts is unsure by about that much, and those from the blank were mostly more negative than the measured ones.", "threshold_shift_of_all_cells_V": {"mean": -0.716, "standard_error": 0.081, "cells": 128, "mean_from_the_stack_with_no_layer": -0.451}, "r2SCAN": {"vacuum_step_hafnia_less_silica_eV": -0.976, "slab_gap_eV": 3.679, "highest_filled_state_shares": {"O": 0.75, "Si": 0.02, "Hf": 0.01, "La": 0.0, "Te": 0.22}, "lowest_empty_state_shares": {"O": 0.45, "Si": 0.01, "Hf": 0.04, "La": 0.04, "Te": 0.46}, "threshold_shift_V": -0.363, "largest_force_left_eV_per_angstrom": 0.161, "dopants": {"La": {"effective_coordination_number": 5.27, "oxygen_bond_angstrom": 2.415, "share_of_its_oxygens_on_Si": 0.54, "share_of_its_oxygens_on_Hf": 0.46}, "Te": {"effective_coordination_number": 3.83, "oxygen_bond_angstrom": 1.966, "share_of_its_oxygens_on_Si": 0.48, "share_of_its_oxygens_on_Hf": 0.33}}, "Si_O_Si_bridges": 41, "oxygens_on_one_Si": 14, "O_O_bonds": 0}, "structure_from_the_learned_potentials": {"cell_angstrom": [10.5, 10.5, 30.0], "elements": "O Si O O O O Si O O O Si O O O Si O O Si O Si O Si O O O Si O Si Si O Si Si O O O O Si O O O O O Si O O O O O Si Si Si Si O O O O O O O O Si O O Si Si Si O O Si O Si O Hf O O O Hf Hf Hf O O O Hf Hf O O O Hf Hf O O Hf O O O O Hf O O Hf Hf Hf O O O O O O Hf O Hf O O O O O Hf O Hf Hf O Hf O Hf O O O O O O Hf O Hf O O O O O Hf Hf O O O O La O Te Te O O O Te O La O Te Te O O O O O O O O Te O", "tags": "10101111011001011011101010001011110111000010000100101010010000010110110022222221112212211212111112211222112221112121212121212121221122121211121111111111111111111111111", "positions_angstrom": [[7.93, 0.299, 13.763], [9.276, 6.598, 8.856], [1.433, 10.11, 10.518], [2.996, 5.014, 5.139], [6.772, 3.288, 10.585], [1.48, 7.445, 14.854], [9.277, 5.756, 11.799], [2.833, 0.185, 13.608], [1.563, 6.036, 6.87], [8.705, 6.378, 10.374], [4.0, 10.315, 12.464], [9.256, 2.443, 7.423], [2.486, 1.594, 8.863], [3.615, 8.781, 12.197], [8.118, 1.306, 7.312], [10.231, 9.378, 14.087], [2.635, 5.11, 12.131], [5.619, 5.34, 8.41], [3.724, 0.714, 11.134], [2.742, 0.321, 9.883], [7.107, 4.419, 15.313], [3.418, 9.474, 7.393], [3.018, 2.753, 13.168], [8.483, 7.932, 8.338], [6.731, 2.644, 13.305], [4.455, 5.193, 5.842], [5.246, 6.572, 5.479], [1.819, 4.564, 6.206], [6.842, 1.071, 12.859], [4.248, 5.209, 7.5], [2.37, 1.66, 14.134], [0.15, 3.335, 10.286], [1.478, 2.821, 11.066], [10.275, 4.629, 11.181], [0.328, 7.123, 8.802], [5.452, 4.881, 12.537], [8.966, 10.258, 14.831], [9.292, 2.41, 10.249], [0.644, 3.569, 8.71], [4.739, 2.2, 7.556], [10.146, 8.079, 6.428], [4.772, 8.794, 6.817], [7.23, 3.837, 16.922], [6.522, 4.073, 7.891], [7.016, 1.912, 6.278], [3.622, 9.763, 8.996], [6.17, 6.789, 7.938], [7.373, 0.924, 11.338], [5.922, 2.996, 6.8], [5.887, 7.631, 6.564], [7.7, 1.996, 10.173], [8.675, 8.676, 6.912], [1.401, 5.882, 17.256], [8.685, 10.321, 6.961], [5.439, 0.293, 13.042], [0.257, 4.085, 6.103], [2.465, 3.141, 6.728], [8.121, 5.05, 12.77], [2.119, 8.528, 7.246], [7.323, 1.287, 8.727], [10.026, 3.853, 7.557], [3.101, 0.407, 6.66], [5.366, 3.873, 5.54], [5.486, 4.17, 11.039], [0.922, 7.451, 7.309], [7.678, 3.877, 13.852], [4.107, 3.35, 10.873], [9.201, 5.213, 7.957], [2.763, 3.513, 11.773], [5.43, 5.402, 9.987], [3.167, 1.871, 7.408], [7.318, 8.254, 6.074], [9.872, 2.319, 23.332], [8.517, 9.323, 24.792], [3.266, 5.819, 24.802], [8.516, 5.818, 24.793], [9.884, 5.818, 23.325], [7.215, 4.066, 24.431], [9.884, 9.32, 23.323], [8.439, 8.949, 15.648], [1.793, 4.069, 19.124], [7.147, 9.321, 20.912], [1.97, 7.568, 24.432], [7.222, 7.569, 24.423], [5.429, 8.997, 17.259], [8.458, 0.583, 22.842], [6.067, 2.321, 24.86], [0.444, 2.34, 19.497], [8.264, 7.543, 20.688], [3.208, 4.061, 22.851], [1.8, 9.284, 21.019], [1.962, 0.571, 24.439], [9.679, 5.82, 21.167], [4.343, 0.288, 19.198], [7.134, 5.725, 20.822], [8.67, 3.093, 16.922], [5.719, 9.24, 19.398], [0.814, 2.319, 24.861], [5.737, 4.066, 23.047], [5.481, 2.068, 19.11], [3.13, 4.043, 20.702], [4.632, 5.819, 23.329], [0.488, 4.066, 23.049], [6.076, 5.824, 24.852], [1.843, 2.262, 20.916], [9.803, 4.089, 19.273], [3.221, 7.571, 22.847], [5.736, 0.573, 23.047], [4.62, 2.32, 23.338], [1.879, 5.886, 20.848], [3.05, 0.506, 20.771], [7.192, 4.907, 18.153], [6.078, 9.318, 24.853], [6.831, 0.501, 19.066], [5.747, 7.571, 23.035], [9.578, 2.333, 21.172], [7.215, 0.572, 24.43], [7.096, 2.571, 20.392], [4.632, 9.321, 23.331], [0.336, 9.298, 19.608], [3.258, 2.322, 24.82], [3.055, 7.597, 20.768], [8.459, 4.06, 22.843], [8.366, 4.108, 20.727], [0.825, 5.822, 24.856], [4.383, 9.322, 21.22], [3.266, 9.322, 24.803], [4.376, 2.245, 21.064], [0.488, 0.573, 23.048], [3.207, 0.583, 22.852], [5.702, 5.913, 19.347], [6.967, 7.582, 19.083], [1.964, 4.066, 24.438], [8.509, 2.321, 24.811], [0.94, 1.971, 17.402], [0.499, 7.57, 23.038], [4.604, 4.141, 19.24], [8.472, 7.571, 22.838], [8.177, 0.632, 20.632], [0.506, 5.784, 19.427], [9.607, 9.302, 21.194], [0.824, 9.316, 24.854], [4.381, 5.793, 21.187], [1.718, 0.392, 19.113], [1.33, 8.645, 12.177], [5.968, 2.845, 17.243], [2.067, 7.614, 16.873], [10.148, 2.685, 15.621], [2.975, 2.021, 15.62], [9.453, 0.897, 15.854], [9.77, 7.535, 19.291], [2.519, 0.876, 17.272], [4.436, 7.563, 19.365], [3.483, 4.257, 16.929], [3.68, 5.002, 14.777], [10.003, 7.7, 15.11], [4.024, 6.034, 13.295], [4.98, 7.539, 14.804], [10.06, 6.917, 12.624], [3.506, 2.22, 18.11], [0.774, 1.654, 14.228], [0.335, 8.511, 16.831], [9.71, 0.557, 19.31], [1.771, 7.795, 18.95], [9.092, 3.11, 14.081], [6.03, 7.465, 16.341], [4.926, 6.128, 17.281]]}, "structure_after_r2SCAN": {"cell_angstrom": [10.5, 10.5, 30.0], "elements": "O Si O O O O Si O O O Si O O O Si O O Si O Si O Si O O O Si O Si Si O Si Si O O O O Si O O O O O Si O O O O O Si Si Si Si O O O O O O O O Si O O Si Si Si O O Si O Si O Hf O O O Hf Hf Hf O O O Hf Hf O O O Hf Hf O O Hf O O O O Hf O O Hf Hf Hf O O O O O O Hf O Hf O O O O O Hf O Hf Hf O Hf O Hf O O O O O O Hf O Hf O O O O O Hf Hf O O O O La O Te Te O O O Te O La O Te Te O O O O O O O O Te O", "tags": "10101111011001011011101010001011110111000010000100101010010000010110110022222221112212211212111112211222112221112121212121212121221122121211121111111111111111111111111", "positions_angstrom": [[8.17, -0.073, 13.578], [9.276, 6.598, 8.856], [1.554, 10.14, 10.586], [2.996, 5.014, 5.139], [6.825, 3.177, 10.599], [1.722, 7.062, 14.455], [9.291, 5.602, 11.762], [3.068, -0.116, 13.335], [1.563, 6.036, 6.87], [8.738, 6.333, 10.385], [4.263, 10.104, 12.213], [9.256, 2.443, 7.423], [2.486, 1.594, 8.863], [3.896, 8.598, 11.826], [8.118, 1.306, 7.312], [10.522, 8.988, 13.812], [2.72, 4.994, 12.065], [5.619, 5.34, 8.41], [3.96, 0.671, 11.021], [2.822, 0.352, 9.888], [7.51, 4.042, 15.27], [3.418, 9.474, 7.393], [3.258, 2.563, 12.952], [8.483, 7.932, 8.338], [6.971, 2.33, 13.305], [4.455, 5.193, 5.842], [5.246, 6.572, 5.479], [1.819, 4.564, 6.206], [7.071, 0.782, 12.785], [4.248, 5.209, 7.5], [2.643, 1.378, 13.825], [0.206, 3.263, 10.27], [1.525, 2.728, 11.033], [10.36, 4.582, 11.129], [0.328, 7.123, 8.802], [5.499, 4.628, 12.503], [9.268, 9.836, 14.565], [9.347, 2.356, 10.232], [0.644, 3.569, 8.71], [4.739, 2.2, 7.556], [10.146, 8.079, 6.428], [4.772, 8.794, 6.817], [7.628, 3.218, 16.748], [6.522, 4.073, 7.891], [7.016, 1.912, 6.278], [3.622, 9.763, 8.996], [6.17, 6.789, 7.938], [7.541, 0.758, 11.246], [5.922, 2.996, 6.8], [5.887, 7.631, 6.564], [7.768, 1.921, 10.167], [8.675, 8.676, 6.912], [1.649, 5.286, 16.803], [8.685, 10.321, 6.961], [5.663, 0.005, 12.912], [0.257, 4.085, 6.103], [2.465, 3.141, 6.728], [8.216, 4.801, 12.721], [2.119, 8.528, 7.246], [7.323, 1.287, 8.727], [10.026, 3.853, 7.557], [3.101, 0.407, 6.66], [5.366, 3.873, 5.54], [5.524, 4.06, 10.964], [0.922, 7.451, 7.309], [7.973, 3.544, 13.769], [4.131, 3.313, 10.646], [9.201, 5.213, 7.957], [2.853, 3.432, 11.653], [5.522, 5.366, 9.996], [3.167, 1.871, 7.408], [7.318, 8.254, 6.074], [10.308, 1.611, 22.872], [8.953, 8.615, 24.333], [3.702, 5.111, 24.342], [8.952, 5.111, 24.334], [10.32, 5.11, 22.865], [7.651, 3.359, 23.972], [10.32, 8.612, 22.864], [8.746, 8.508, 15.351], [2.261, 3.431, 18.646], [7.576, 8.624, 20.473], [2.406, 6.861, 23.972], [7.657, 6.862, 23.964], [5.894, 8.259, 16.85], [8.894, -0.125, 22.382], [6.503, 1.613, 24.4], [0.843, 1.651, 19.06], [8.718, 6.857, 20.254], [3.644, 3.354, 22.391], [2.213, 8.607, 20.538], [2.398, -0.137, 23.98], [10.099, 5.116, 20.695], [4.778, -0.424, 18.755], [7.547, 5.082, 20.536], [9.027, 2.448, 16.653], [6.152, 8.545, 18.977], [1.25, 1.611, 24.402], [6.173, 3.359, 22.588], [5.897, 1.361, 18.732], [3.53, 3.35, 20.266], [5.068, 5.112, 22.87], [0.924, 3.359, 22.589], [6.512, 5.116, 24.392], [2.271, 1.565, 20.44], [10.271, 3.393, 18.83], [3.657, 6.864, 22.388], [6.172, -0.135, 22.588], [5.056, 1.613, 22.879], [2.301, 5.188, 20.426], [3.467, -0.205, 20.31], [7.696, 4.058, 18.159], [6.514, 8.61, 24.394], [7.263, -0.194, 18.627], [6.183, 6.863, 22.576], [9.993, 1.646, 20.705], [7.651, -0.136, 23.971], [7.51, 1.829, 20.023], [5.068, 8.613, 22.872], [0.754, 8.599, 19.076], [3.694, 1.614, 24.36], [3.454, 6.916, 20.328], [8.895, 3.352, 22.383], [8.742, 3.439, 20.206], [1.261, 5.115, 24.396], [4.806, 8.624, 20.769], [3.702, 8.614, 24.344], [4.799, 1.532, 20.619], [0.924, -0.134, 22.589], [3.643, -0.125, 22.393], [6.115, 5.227, 19.077], [7.398, 6.854, 18.665], [2.399, 3.358, 23.978], [8.944, 1.613, 24.351], [1.332, 1.344, 16.989], [0.935, 6.862, 22.579], [5.024, 3.462, 18.864], [8.908, 6.864, 22.378], [8.617, -0.063, 20.186], [0.933, 5.099, 18.987], [10.046, 8.6, 20.707], [1.26, 8.609, 24.395], [4.794, 5.102, 20.765], [2.165, -0.317, 18.607], [1.627, 8.415, 11.95], [6.353, 2.227, 16.893], [2.392, 6.987, 16.461], [10.506, 2.258, 15.346], [3.31, 1.609, 15.296], [9.855, 0.459, 15.519], [10.19, 6.828, 18.821], [2.905, 0.272, 16.828], [4.855, 6.864, 18.943], [3.88, 3.654, 16.634], [3.669, 4.894, 14.698], [10.258, 7.243, 14.745], [4.2, 5.881, 13.244], [5.64, 6.81, 14.433], [10.058, 6.734, 12.658], [3.925, 1.532, 17.731], [1.052, 1.365, 13.88], [0.814, 8.083, 16.591], [10.145, -0.125, 18.85], [2.22, 7.067, 18.536], [9.422, 2.831, 13.848], [6.62, 6.748, 16.046], [5.588, 5.374, 16.941]]}, "run_times": ["melt and quench of 2 cells with the learned potential PET-MAD, 64 runs (167 atoms): 2,096 to 5,328 s each on 4 vCPUs (AMD EPYC, Intel Xeon).", "r²SCAN relaxation, 128 runs (167 atoms): 142 to 1,165 s each on 16 vCPUs (AMD EPYC, Intel Xeon).", "HSE06 single point, 4 runs (167 atoms): 651 to 1,505 s each on 16 vCPUs (AMD EPYC, Intel Xeon)."]}